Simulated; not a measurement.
{"formula": "YCo2Zn10", "space_group": "Fmmm", "property": "Bader charges", "method": {"name": "r²SCAN, with Bader's analysis of the density", "program": "our DFT code", "known_error": "In our tests on over 100 crystals, our DFT code's and VASP's mean charges of an element differed by 0.01 e in the median, and by about 0.3 e at most, in perchlorates, where our DFT code's match a calculation with all the electrons."}, "notes": ["Sites are numbered by element in the order of the structure's list, and are given only where an element's atoms differ by 0.05 e or more.", "A Bader charge is not an oxidation state: in a salt it's usually smaller, and in an alloy it also counts how the atoms share the space.", "Our own script averages the atoms' charges, and gives any maximum of the density on a bond between two like atoms of a non-metal or metalloid to those atoms.", "Electrons between the atoms, as in an electride, count as an atom's unless the density has a maximum there.", "The remaining notes are on the crystal's structure and ground state.", "r²SCAN puts the magnetic metals Cr, Fe and Co too low in energy beside many of their compounds, so one that has been made can seem unstable, most of all where that element is among its competing phases.", "r²SCAN can give a metal moments that are too large, or that the real one lacks, and can choose the wrong order."], "values": {"mean_charges_e": {"Y": 1.67, "Co": -0.26, "Zn": -0.11}, "charges_of_unlike_sites_e": {"Zn1": -0.19, "Zn2": -0.15, "Zn3": -0.04}, "mean_basin_volumes_Å3": {"Y": 15.5, "Co": 13.3, "Zn": 14.7}}, "structure": {"cell": {"a": 4.894, "b": 12.26, "c": 12.577}, "sites": [["Y", "4a", 0, 0, 0], ["Co", "8e", 0.25, 0.25, 0], ["Zn", "8d", 0.25, 0, 0.25], ["Zn", "16m", 0, 0.1128, 0.3922], ["Zn", "16m", 0, 0.1804, 0.1696]], "relaxed_in": "r²SCAN", "starting_structure": "a calculated one from the Alexandria database"}, "ground_state": {"method": "r²SCAN", "program": "our DFT code", "energy_above_hull_meV_per_atom": 30, "magnetic_order": "ferromagnetic"}, "run_times": {"this_property": ["Our DFT code, r²SCAN single point with Bader charges (13 atoms, 480 k-points, spin-polarised): 54 s on 16 vCPUs (AMD EPYC)."]}}